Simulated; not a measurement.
{"formula": "Y2Mg3Zn2", "space_group": "C2/m", "property": "optical response and colour of a metal", "method": {"name": "r²SCAN", "program": "dft", "known_error": "In our tests on 21 metals, its reflectance near 633 nm missed the measured one by 4 percentage points in the median, but by 19 to 28 in copper, TiN and AuAl₂, and in an earlier test by 38 in VN."}, "notes": ["The spectrum is that of independent particles, without local fields or spin–orbit coupling. The free electrons' damping isn't calculated, but taken as 0.1 eV. The transitions between bands are smeared by 0.1 eV, and their lifetimes, which would smooth peaks and dips, are left out.", "A reflectance is a flat surface's at normal incidence, and the colour is that of its mirror reflection in daylight. They and ε are means over polarisations. The film is free-standing and has that mean ε, and the sunlight is AM1.5G. The sphere is far smaller than the wavelength, and a value for a range is a mean over photon energy.", "The lowest plasmon is taken as the first energy at which ε₁ rises through zero with an ε₂ under 2, or under 5 if that zero is sharp. The strongest peak of energy loss can lie far higher. Over 8 eV ε₁ often grazes zero, so the plasmon can be many eV wide, and another zero could have counted. Its energy hasn't been tested against measurement."], "structure": {"cell": {"a": 10.522, "b": 4.404, "c": 7.069, "beta": 99.7}, "sites": [["Y", "4i", 0.3722, 0, 0.643], ["Mg", "2a", 0, 0, 0], ["Mg", "4i", 0.3156, 0, 0.1382], ["Zn", "4i", 0.0862, 0, 0.648]], "relaxed_in": "r²SCAN", "starting_structure": "a calculated one from the Alexandria database"}, "values": {"unscreened_plasma_energy_of_free_electrons_eV": 4.0, "least_unscreened_plasma_energy_over_polarisations_eV": 3.4, "polarisation_of_plasmon_and_onset": "in the direction in which the crystal conducts best", "lowest_plasmon_eV": 12.17, "interband_onset_eV": null, "reflectance_percent": {"450 nm": 56, "550 nm": 57, "633 nm": 62, "650 nm": 63}, "permittivity_at_633_nm": {"ε1": -8.2, "ε2": 12}, "interband_ε2": {"0.5 eV": 129, "0.75 eV": 61, "1 eV": 34, "1.25 eV": 19, "1.5 eV": 14, "2 eV": 12, "3 eV": 7.9, "5 eV": 5.1}, "plasmonic_quality_−ε1/ε2_at_633_nm": 0.66, "colour_CIELAB": {"L*": 81, "a*": 3, "b*": 2, "C*": 4}, "sunlight_absorbed_by_an_opaque_piece_percent": 32, "daylight_through_a_10_nm_film_percent": 35, "width_of_hyperbolic_range_eV": 0.0, "absorption_of_a_small_sphere_in_water_um2_per_um3": {"400 to 700 nm": 25, "700 to 1350 nm": 5.5}, "mean_interband_ε2_from_800_to_2500_nm": 44}, "ground_state": {"method": "r²SCAN", "program": "dft", "energy_above_hull_meV_per_atom": 57, "magnetic_order": "none"}, "notes_on_the_results": {"notes": ["The free electrons' plasma energy is 4.00 eV (4.7 along b, 3.8 at 22° from a and 3.4 at 12° from c). The plasmon is given for light polarised in the direction in which the crystal conducts best. With the transitions between bands, the lowest plasmon lies at 12.17 eV, where that polarisation's ε₁ rises through zero and ε₂, with the free electrons' part, is 0.23.", "For light polarised in the direction in which the crystal conducts best, the ε₂ of the transitions between bands is already over 1 at 0.3 eV, the lowest energy that is looked at, so no onset is given. A clear window, in which it stays under 1 just above the plasmon, is looked for only where the plasmon lies under 5 eV.", "At 633 nm, by axis, ε is −13 + 13i at 3° from a, −6.4 + 14i nearly perpendicular to the ab plane and −4.8 + 11i along b. Depending on the polarisation, the reflectance runs from 55 to 72%, a contrast of 17 points.", "The absorption of a small sphere of it in water has no strong, clear peak between 0.5 and 5 eV, but rises to 106 μm² per μm³ by 5 eV. The sphere's plasmon needs ε₁ near −3.5 and a small ε₂."]}, "run_times": {"this_property": ["r²SCAN single point with independent-particle optics (7 atoms, 400 k-points, 200-point k-mesh for the optics, 96 bands, k·p interpolation between the k-points): 2.1 min on 4 vCPUs (AMD EPYC)."]}}